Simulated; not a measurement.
{"formula": "Sb4(P2Se6)3", "space_group": "P2_1/c", "property": "point defect", "of": {"defect": "As on Se's site", "site": ["Se", "4e", 0.1578, 0.6498, 0.1077]}, "method": {"name": "HSE06 supercell at one k-point, with the atoms held where r²SCAN+rVV10 left them after a search in PBEsol, and corrected for its size", "program": "VASP 6.6.1, with our DFT code for the band gap and the permittivities, and pydefect 0.10.1 for the correction", "known_error": "Only two deep acceptors' levels were checked, which were 0.06 and 0.13 eV deeper than measured."}, "notes": ["Only the nearest neighbours are listed, so longer bonds may be left out.", "The remaining notes are on the crystal's structure and ground state.", "The gap in r²SCAN+rVV10 is typically 20 to 30% too narrow, by our tests."], "values": {"host_band_gap_eV": 2.07, "stable_charges": [1, -1], "transition_levels": [{"charges": "+1/-1", "above_valence_band_eV": 0.78, "below_conduction_band_eV": 1.29}]}, "structure": {"cell": {"a": 9.553, "b": 7.49, "c": 22.884, "beta": 113.64}, "sites": [["Sb", "4e", 0.0531, 0.0906, 0.343], ["Sb", "4e", 0.3896, 0.2129, 0.6422], ["P", "4e", 0.0752, 0.0704, 0.1439], ["P", "4e", 0.2472, 0.6491, 0.6856], ["P", "4e", 0.4229, 0.5477, 0.9513], ["Se", "4e", 0.1255, 0.1526, 0.0608], ["Se", "4e", 0.1483, 0.0537, 0.8811], ["Se", "4e", 0.1491, 0.2258, 0.7176], ["Se", "4e", 0.1578, 0.6498, 0.1077], ["Se", "4e", 0.1985, 0.5766, 0.9575], ["Se", "4e", 0.2242, 0.7487, 0.2698], ["Se", "4e", 0.4327, 0.1423, 0.3829], ["Se", "4e", 0.4739, 0.5356, 0.7025], ["Se", "4e", 0.4823, 0.1834, 0.053]], "relaxed_in": "r²SCAN+rVV10", "starting_structure": "a calculated one from the Materials Project"}, "ground_state": {"method": "r²SCAN+rVV10", "program": "our DFT code", "energy_above_hull_meV_per_atom": 0, "magnetic_order": "none"}, "notes_on_the_results": {"notes": ["Charges from +1 to −1 were calculated, in a supercell of 112 atoms whose images lie 12.1 Å apart. There, at one mean-value k-point, away from Γ, VASP relaxed eleven defect structures with PBEsol, and then, with r²SCAN+rVV10, the best at each charge that the defect held. A relaxation stops, often at its first step in the second functional, once it is predicted to gain under 4 meV more in the first or 8 meV in the second, and that gain is counted. One that runs out of steps may have up to 50 meV left. The size correction (after Kumagai and Oba) uses a static permittivity of 13 to 50 by axis. Of three sites it is on the one that is lowest at a charge of −1, by 0.31 and 0.40 eV in PBEsol. Its other charges were started only there, and on another site its levels may differ. Of the nine sites that Se has, only three were calculated.", "VASP then ran HSE06 on four of the defect's structures and on the perfect cell, with the atoms held. Those are the states that were stable in r²SCAN or might become so, and the hybrid hasn't tested any other charge. The valence-band top is the perfect cell's highest level, moved by r²SCAN's step from its k-point to the true top, and the gap of 2.1 eV is HSE06's by our DFT code. These values leave out spin–orbit coupling, which narrows the ground state's gap by 0.04 eV.", "As the Fermi level rises through the gap, the defect's charge goes from +1 to −1. (+1/−1) lies 0.78 eV above the valence-band top and 1.29 eV below the conduction-band bottom. It takes more than one electron at once (negative U), and there the charge 0 lies 0.14 eV higher.", "Counting from the valence-band top, the study from r²SCAN+rVV10's energies, in the same gap, has (+1/−1) at 0.66 eV.", "At a charge of −1, it has 1 P at 2.31 Å and 1 Sb at 2.72 Å, where Se had 1 P at 2.23 Å and 1 Sb at 2.71 Å. At a charge of +1, it has 1 P at 2.36 Å and 1 Se at 2.51 Å, where Se had 1 P at 2.23 Å and 1 Sb at 2.71 Å (of which 1 Sb is now 2.94 Å away), and lies 0.8 Å off the site."]}, "run_times": {"this_property": ["Our DFT code, r²SCAN single point, 2 runs (56 atoms): 18 s (9 k-points) and 47 s (32 k-points) on 16 vCPUs (AMD EPYC).", "Our DFT code, r²SCAN single point with band energies, 4 runs (56 atoms): from 33 s (18 k-points, bands at 4 k-points) to 1.9 min (9 k-points, bands at 32 k-points) on 16 vCPUs, summing to 4.7 min.", "Our DFT code, HSE06 single point with band energies (56 atoms, 4 k-points, bands at 3 k-points): 2.7 h on 32 vCPUs (AMD EPYC).", "Our DFT code, r²SCAN DFPT Γ-point phonons, permittivity and Born charges with their ground state (56 atoms, 12 k-points, 24-point k-mesh for the density and further k-points of its own for the field's response): 22 min on 16 vCPUs (AMD EPYC).", "Our DFT code, r²SCAN DFPT Γ-point phonons with their ground state (56 atoms, 40 k-points): 34 min on 16 vCPUs (AMD EPYC).", "pydefect, finite-size charge corrections, 41 runs: 2 to 13 s each on 4 vCPUs, summing to 3.9 min.", "Its runs, timed or not, include those on the perfect crystal, and the semilocal search for the defect's structures."]}}